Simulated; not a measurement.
{"formula": "BiSc6O12", "space_group": "R-3", "property": "magnetic moments under pressure", "method": {"name": "r²SCAN, from cells of slightly less and more volume with the shape and atoms relaxed, at 0 K", "program": "dft", "known_error": "In our tests of r²SCAN on three strongly magnetic metals, the net moment's fall with pressure was within 12% of the measured one in two of them, but three times too small in YFe₂, and in 29 crystals whose d ln m/d ln V was 1 or more, another meta-GGA found no magnetic order in half, and typically differed by a factor of two in the rest."}, "notes": ["The values leave out spin–orbit coupling.", "The remaining notes are on the crystal's structure and ground state.", "Without a U, r²SCAN can turn an insulating oxide or halide with moments into a metal.", "r²SCAN can give a metal moments that are too large, or that the real one lacks, and can choose the wrong order."], "caution": "Some of these results are doubtful; see the notes after them.", "values": {"log_moment_slope_with_log_volume": 0.14, "hydrostatic_bulk_modulus_GPa": 156}, "structure": {"cell": {"a": 9.409, "c": 8.756}, "sites": [["Bi", "3a", 0, 0, 0], ["Sc", "18f", 0.0328, 0.2478, 0.642], ["O", "18f", 0.0246, 0.202, 0.8799], ["O", "18f", 0.0253, 0.2124, 0.3925]], "relaxed_in": "r²SCAN", "starting_structure": "a calculated one from the Alexandria database"}, "ground_state": {"method": "r²SCAN", "program": "dft", "energy_above_hull_meV_per_atom": 73, "magnetic_order": "ferromagnetic", "kind_of_order_is_decided_in_this_method": false}, "notes_on_the_results": {"notes": ["With 2% less and more volume (steps of 0.02 in ln V), and the shape and atoms relaxed, in the same magnetic order, the pressure changes by +3.22 and −3.02 GPa, which is a bulk modulus of 156 GPa. Each 1% of volume changes a by 0.33% and c by 0.34%.", "The integral of the spin density's size, which is 0.06 μB per atom, changes by −0.39% when squeezed and by +0.17% when stretched, so d ln m/d ln V is 0.14. The net moment changes by +0.001 and −0.002 μB per formula unit.", "Its elastic constants didn't settle whether the structure is mechanically stable, and these results are for it with its symmetry kept.", "The remaining notes are on the crystal's structure and ground state.", "The magnetic order is undecided, since no order with opposed spins was tried.", "The ground state's Fermi level lies about 0.2 eV below a gap of about 2.8 eV, with 1 hole between them for every 19 atoms."]}, "run_times": {"this_property": ["r²SCAN relaxation in a fixed cell, 5 runs (19 atoms, 448 k-points, spin-polarised): from 32 s (2 steps) to 58 s (5 steps) on 16 vCPUs (AMD EPYC), summing to 3.8 min."]}}